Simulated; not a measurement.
{"formula": "W3MoSe2S6", "space_group": "P-6m2", "property": "dielectric response", "method": {"name": "r²SCAN perturbation theory for the field, and r²SCAN+rVV10 finite displacements for the vibrations, at 0 K", "program": "dft", "known_error": "In our tests against measurements, in r²SCAN, electronic permittivities over 5, in transition metals' compounds, were typically 16% too high (12 crystals), and static ones under 20 in those compounds were 13% off (10, mostly measured at room temperature)."}, "notes": ["In our tests on crystals that have gaps under 1.5 eV and no Pb or Bi, the electronic permittivity was up to 40% off.", "The indices and the reflectance, at normal incidence, hold well below the gap and above the vibrations, and the polarisability is by Clausius and Mossotti's relation. A single permittivity is a mean over directions, and the single index and the reflectance follow from the mean electronic permittivity. The principal indices are listed lowest first, and the birefringence is their spread.", "Tensors have x along a and y in the plane of a and b, and a Born tensor is that of the atom at its site's listed position, with a row for each direction of the field. An element's sites are numbered in the structure's order.", "The listed frequencies are harmonic, at Γ and transverse, with each degenerate set given once. Stability away from Γ wasn't calculated.", "The static permittivity is for a cell that keeps its shape, so it leaves out any part from a piezoelectric strain.", "The values leave out spin–orbit coupling.", "The remaining notes are on the crystal's structure and ground state.", "With spin–orbit coupling a gap in r²SCAN+rVV10 is usually too narrow, so it needn't be nearer the real one than the gap without."], "caution": "Some of these results are doubtful; see the notes after them.", "values": {"static_permittivity": 11.4, "electronic_permittivity": 11.3, "ionic_permittivity": 0.07, "refractive_index": 3.36, "principal_refractive_indices": [2.403, 3.749, 3.749], "birefringence": 1.346, "reflectance_below_the_gap": 0.293, "electronic_polarisability_Å3_per_formula_unit": 41.5, "static_permittivity_tensor": [[14.1, 0, 0], [0, 14.1, 0], [0, 0, 5.8]], "electronic_permittivity_tensor": [[14.1, 0, 0], [0, 14.1, 0], [0, 0, 5.77]], "born_charges_e": [{"site": "W1", "mean": -0.94, "tensor": [[-1.18, 0, 0], [0, -1.18, 0], [0, 0, -0.46]]}, {"site": "W2", "mean": -0.39}, {"site": "Mo", "mean": -0.73, "tensor": [[-0.84, 0, 0], [0, -0.84, 0], [0, 0, -0.5]]}, {"site": "Se", "mean": 0.46, "tensor": [[0.59, 0, 0], [0, 0.59, 0], [0, 0, 0.21]]}, {"site": "S1", "mean": 0.2, "tensor": [[0.19, 0, 0], [0, 0.19, 0], [0, 0, 0.22]]}, {"site": "S2", "mean": 0.19, "tensor": [[0.2, 0, 0], [0, 0.2, 0], [0, 0, 0.17]]}, {"site": "S3", "mean": 0.37, "tensor": [[0.42, 0, 0], [0, 0.42, 0], [0, 0, 0.26]]}], "infrared_active_frequencies_cm-1": [18, 26, 31, 47, 253, 294, 317, 351, 379, 422, 434, 468], "permittivity_that_each_adds": [0.0, 0.0, 0.0, 0.0, 0.04, 0.0, 0.0, 0.01, 0.02, 0.0, 0.0, 0.0], "other_optical_frequencies_cm-1": [18, 31, 178, 255, 283, 294, 351, 411, 422, 435], "highest_polar_longitudinal_frequency_cm-1": 468}, "structure": {"cell": {"a": 3.202, "c": 25.292}, "sites": [["W", "1a", 0, 0, 0], ["W", "2h", "1/3", "2/3", 0.2546], ["Mo", "1b", 0, 0, 0.5], ["Se", "2h", "1/3", "2/3", 0.0673], ["S", "2g", 0, 0, 0.1932], ["S", "2g", 0, 0, 0.3159], ["S", "2h", "1/3", "2/3", 0.4389]], "relaxed_in": "r²SCAN+rVV10", "starting_structure": "a calculated one from the Alexandria database"}, "ground_state": {"method": "r²SCAN+rVV10", "program": "dft", "energy_above_hull_meV_per_atom": 26, "magnetic_order": "none"}, "notes_on_the_results": {"notes": ["The least direct gap is only 0.79 eV in r²SCAN+rVV10, whose gaps are usually too narrow, so the electronic permittivity and the figures that grow with it may be too large. In our tests r²SCAN's ε∞ was 7% above measurement in GaAs, but 29% in Cu₂O, whose band edge has d states.", "Of the 0.07 that the ions add to the mean permittivity, 0.04 comes from the vibration at 253 cm⁻¹ (kinetic energy 54% Se and 46% W), 0.02 from that at 379 cm⁻¹ (60% S and 40% Mo) and 0.01 from that at 351 cm⁻¹ (74% S and 26% W). The polar vibrations' mean frequency, weighted by what each adds and taken over inverse squares, is 294 cm⁻¹. That leaves out those under 253 cm⁻¹, which together add under 0.01.", "The lowest optical vibration's kinetic energy is 74% W and 26% S, and the highest one's 61% S and 39% Mo.", "The lowest frequency is too near zero to tell whether the crystal would distort, since for such a vibration a real one under 20 cm⁻¹ can't be told from an imaginary one.", "The remaining notes are on the crystal's structure and ground state.", "The crystal's relaxation began in space group P3m1 with 12 atoms in the primitive cell, and ended within 0.03 Å of the higher symmetry of space group P-6m2.", "At its size, the gap in r²SCAN+rVV10 is typically 20 to 40% too narrow, by our tests, and can be under half the real one."]}, "run_times": {"this_property": ["r²SCAN+rVV10 finite-difference Γ-point phonons with their ground state (12 atoms, 288 k-points): 1.9 min on 16 vCPUs (AMD EPYC).", "r²SCAN DFPT permittivity and Born charges with their ground state (12 atoms, 288 k-points, further k-points of its own for the field's response): 37 s on 16 vCPUs (AMD EPYC).", "Together these used 41 vCPU-minutes."]}}